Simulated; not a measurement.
{"formula": "Ba5Gd8Zn4O21", "space_group": "I4/m", "property": "shifts of the vibrations at Γ with pressure", "method": {"name": "harmonic modes at Γ, from force constants by displacements in r²SCAN, in cells with 2% less and more volume, with the shape and atoms relaxed, in the same magnetic order", "program": "The DFT code, with our own scripts for the modes and their slopes", "known_error": "We haven't tested a magnet's slopes against measurement, but in 14 insulators without moments, half of 62 measured slopes, all under 10 cm⁻¹ per GPa, were met within 0.4."}, "notes": ["A Grüneisen parameter is −d ln ν/d ln V, and a slope is that times the frequency over the bulk modulus, both at zero pressure and 0 K.", "In our tests, two codes' Grüneisen parameters differed by up to 0.15 for lines above 170 cm⁻¹, and mostly by up to 0.4 for those from 90 to 150, and none under 90 was compared. For a line near 90 cm⁻¹ that pressure softens fast, they were −5.9 and −4.4.", "Polar modes are taken at their transverse frequencies.", "The magnetic order lowers the symmetry, and so splits some lines. Their means are given.", "The remaining notes are on the crystal's structure and ground state.", "The gap in r²SCAN is typically 20 to 30% too narrow, by our tests.", "r²SCAN can choose the wrong magnetic order, or give one to a crystal that really has none."], "caution": "The crystal's structure or ground state is in some doubt; see the notes after the results.", "structure": {"cell": {"a": 13.901, "c": 5.763}, "sites": [["Ba", "2a", 0, 0, 0], ["Ba", "8h", 0.1383, 0.4663, 0], ["Gd", "8h", 0.167, 0.7525, 0], ["Gd", "8h", 0.3566, 0.5886, 0], ["Zn", "8h", 0.041, 0.2525, 0], ["O", "2b", 0, 0, 0.5], ["O", "8h", 0.0342, 0.6268, 0], ["O", "16i", 0.0465, 0.8214, 0.2474], ["O", "16i", 0.1467, 0.2599, 0.2446]], "relaxed_in": "r²SCAN", "starting_structure": "a measured one from the Crystallography Open Database"}, "values": {"highest_mode_slope_cm-1_per_GPa": 6.2, "highest_mode_gruneisen_parameter": 1.34, "least_gruneisen_parameter_of_modes_from_50_cm-1": 0.83, "modes": [{"frequency_cm-1": 62, "symmetry": "Bu", "allowed_in": "neither Raman nor infrared", "gruneisen_parameter": 3.7, "slope_cm-1_per_GPa": 1.8, "kinetic_energy_and_motion": "Gd 78%"}, {"frequency_cm-1": 65, "symmetry": "Ag", "allowed_in": "Raman", "gruneisen_parameter": 3.1, "slope_cm-1_per_GPa": 1.6, "kinetic_energy_and_motion": "Ba 79%, Gd 16%"}, {"frequency_cm-1": 73, "symmetry": "Eg", "allowed_in": "Raman", "gruneisen_parameter": 2.2, "slope_cm-1_per_GPa": 1.2, "kinetic_energy_and_motion": "Ba 57%, Gd 23%"}, {"frequency_cm-1": 75, "symmetry": "Au", "allowed_in": "infrared", "gruneisen_parameter": 2.6, "slope_cm-1_per_GPa": 1.6, "kinetic_energy_and_motion": "Ba 82%, Gd 15%"}, {"frequency_cm-1": 78, "symmetry": "Eu", "allowed_in": "infrared", "gruneisen_parameter": 2.4, "slope_cm-1_per_GPa": 1.5, "kinetic_energy_and_motion": "Ba 70%, Gd 21%"}, {"frequency_cm-1": 82, "symmetry": "Bg", "allowed_in": "Raman", "gruneisen_parameter": 3.0, "slope_cm-1_per_GPa": 2.0, "kinetic_energy_and_motion": "Ba 73%, Gd 21%"}, {"frequency_cm-1": 87, "symmetry": "Bg", "allowed_in": "Raman", "gruneisen_parameter": 1.6, "slope_cm-1_per_GPa": 1.1, "kinetic_energy_and_motion": "Ba 62%, Gd 20%"}, {"frequency_cm-1": 88, "symmetry": "Eu", "allowed_in": "infrared", "gruneisen_parameter": 2.4, "slope_cm-1_per_GPa": 1.7, "kinetic_energy_and_motion": "Ba 77%"}, {"frequency_cm-1": 92, "symmetry": "Bu", "allowed_in": "neither Raman nor infrared", "gruneisen_parameter": 2.5, "slope_cm-1_per_GPa": 1.9, "kinetic_energy_and_motion": "Ba 66%"}, {"frequency_cm-1": 93, "symmetry": "Eu", "allowed_in": "infrared", "gruneisen_parameter": 2.6, "slope_cm-1_per_GPa": 1.9, "kinetic_energy_and_motion": "Ba 68%, Gd 25%"}, {"frequency_cm-1": 98, "symmetry": "Ag", "allowed_in": "Raman", "gruneisen_parameter": 1.5, "slope_cm-1_per_GPa": 1.2, "kinetic_energy_and_motion": "Gd 76%, Ba 18%"}, {"frequency_cm-1": 99, "symmetry": "Eg", "allowed_in": "Raman", "gruneisen_parameter": 2.4, "slope_cm-1_per_GPa": 1.9, "kinetic_energy_and_motion": "Gd 48%, Ba 37%"}, {"frequency_cm-1": 100, "symmetry": "Au", "allowed_in": "infrared", "gruneisen_parameter": 4.0, "slope_cm-1_per_GPa": 3.1, "kinetic_energy_and_motion": "O 57%, Ba 36%"}, {"frequency_cm-1": 112, "symmetry": "Au", "allowed_in": "infrared", "gruneisen_parameter": 1.4, "slope_cm-1_per_GPa": 1.3, "kinetic_energy_and_motion": "O 42%, Ba 30%, Gd 28%"}, {"frequency_cm-1": 112, "symmetry": "Eu", "allowed_in": "infrared", "gruneisen_parameter": 1.8, "slope_cm-1_per_GPa": 1.6, "kinetic_energy_and_motion": "Gd 64%, Ba 25%"}, {"frequency_cm-1": 118, "symmetry": "Bg", "allowed_in": "Raman", "gruneisen_parameter": 1.7, "slope_cm-1_per_GPa": 1.6, "kinetic_energy_and_motion": "Gd 70%, Ba 26%"}, {"frequency_cm-1": 120, "symmetry": "Bu", "allowed_in": "neither Raman nor infrared", "gruneisen_parameter": 3.0, "slope_cm-1_per_GPa": 2.8, "kinetic_energy_and_motion": "O 40%, Gd 34%, Ba 25%"}, {"frequency_cm-1": 121, "symmetry": "Ag", "allowed_in": "Raman", "gruneisen_parameter": 2.0, "slope_cm-1_per_GPa": 1.9, "kinetic_energy_and_motion": "Gd 87%"}, {"frequency_cm-1": 129, "symmetry": "Ag", "allowed_in": "Raman", "gruneisen_parameter": 1.6, "slope_cm-1_per_GPa": 1.6, "kinetic_energy_and_motion": "Gd 55%, Zn 29%, Ba 15%"}, {"frequency_cm-1": 133, "symmetry": "Eg", "allowed_in": "Raman", "gruneisen_parameter": 2.5, "slope_cm-1_per_GPa": 2.6, "kinetic_energy_and_motion": "O 40%, Zn 30%, Gd 27%"}, {"frequency_cm-1": 134, "symmetry": "Ag", "allowed_in": "Raman", "gruneisen_parameter": 1.9, "slope_cm-1_per_GPa": 2.1, "kinetic_energy_and_motion": "Ba 78%, Gd 17%"}, {"frequency_cm-1": 135, "symmetry": "Bg", "allowed_in": "Raman", "gruneisen_parameter": 1.6, "slope_cm-1_per_GPa": 1.6, "kinetic_energy_and_motion": "Gd 87%"}, {"frequency_cm-1": 138, "symmetry": "Au", "allowed_in": "infrared", "gruneisen_parameter": 2.1, "slope_cm-1_per_GPa": 2.3, "kinetic_energy_and_motion": "Gd 44%, Zn 30%, Ba 18%"}, {"frequency_cm-1": 142, "symmetry": "Bu", "allowed_in": "neither Raman nor infrared", "gruneisen_parameter": 1.6, "slope_cm-1_per_GPa": 1.8, "kinetic_energy_and_motion": "Gd 53%, O 43%"}, {"frequency_cm-1": 145, "symmetry": "Eu", "allowed_in": "infrared", "gruneisen_parameter": 2.0, "slope_cm-1_per_GPa": 2.4, "kinetic_energy_and_motion": "Gd 47%, Zn 29%, Ba 16%"}, {"frequency_cm-1": 150, "symmetry": "Bg", "allowed_in": "Raman", "gruneisen_parameter": 1.7, "slope_cm-1_per_GPa": 2.0, "kinetic_energy_and_motion": "Gd 43%, Zn 34%"}, {"frequency_cm-1": 153, "symmetry": "Eg", "allowed_in": "Raman", "gruneisen_parameter": 1.6, "slope_cm-1_per_GPa": 2.0, "kinetic_energy_and_motion": "O 63%, Gd 30%"}, {"frequency_cm-1": 161, "symmetry": "Bg", "allowed_in": "Raman", "gruneisen_parameter": 1.9, "slope_cm-1_per_GPa": 2.4, "kinetic_energy_and_motion": "Gd 50%, Zn 30%"}, {"frequency_cm-1": 163, "symmetry": "Ag", "allowed_in": "Raman", "gruneisen_parameter": 1.2, "slope_cm-1_per_GPa": 1.6, "kinetic_energy_and_motion": "Zn 62%, Gd 24%; shifts ZnO₅ groups"}, {"frequency_cm-1": 169, "symmetry": "Eu", "allowed_in": "infrared", "gruneisen_parameter": 1.2, "slope_cm-1_per_GPa": 1.7, "kinetic_energy_and_motion": "Gd 65%, Zn 21%"}, {"frequency_cm-1": 172, "symmetry": "Bu", "allowed_in": "neither Raman nor infrared", "gruneisen_parameter": 1.78, "slope_cm-1_per_GPa": 2.4, "kinetic_energy_and_motion": "Zn 55%, O 34%"}, {"frequency_cm-1": 176, "symmetry": "Eu", "allowed_in": "infrared", "gruneisen_parameter": 1.28, "slope_cm-1_per_GPa": 1.8, "kinetic_energy_and_motion": "Gd 57%, Zn 28%"}, {"frequency_cm-1": 183, "symmetry": "Eg", "allowed_in": "Raman", "gruneisen_parameter": 1.89, "slope_cm-1_per_GPa": 2.7, "kinetic_energy_and_motion": "O 51%, Gd 35%"}, {"frequency_cm-1": 187, "symmetry": "Bg", "allowed_in": "Raman", "gruneisen_parameter": 1.05, "slope_cm-1_per_GPa": 1.6, "kinetic_energy_and_motion": "Gd 67%, Zn 27%"}, {"frequency_cm-1": 188, "symmetry": "Au", "allowed_in": "infrared", "gruneisen_parameter": 1.49, "slope_cm-1_per_GPa": 2.2, "kinetic_energy_and_motion": "O 37%, Zn 30%, Gd 27%"}, {"frequency_cm-1": 188, "symmetry": "Ag", "allowed_in": "Raman", "gruneisen_parameter": 1.35, "slope_cm-1_per_GPa": 2.0, "kinetic_energy_and_motion": "Gd 73%, Zn 19%"}, {"frequency_cm-1": 199, "symmetry": "Au", "allowed_in": "infrared", "gruneisen_parameter": 2.19, "slope_cm-1_per_GPa": 3.5, "kinetic_energy_and_motion": "O 82%, Zn 16%"}, {"frequency_cm-1": 209, "symmetry": "Bg", "allowed_in": "Raman", "gruneisen_parameter": 1.61, "slope_cm-1_per_GPa": 2.7, "kinetic_energy_and_motion": "Zn 52%, O 31%, Gd 15%"}, {"frequency_cm-1": 210, "symmetry": "Bu", "allowed_in": "neither Raman nor infrared", "gruneisen_parameter": 1.64, "slope_cm-1_per_GPa": 2.7, "kinetic_energy_and_motion": "O 75%"}, {"frequency_cm-1": 222, "symmetry": "Eg", "allowed_in": "Raman", "gruneisen_parameter": 1.43, "slope_cm-1_per_GPa": 2.5, "kinetic_energy_and_motion": "O 44%, Zn 27%, Gd 27%"}, {"frequency_cm-1": 223, "symmetry": "Eu", "allowed_in": "infrared", "gruneisen_parameter": 2.0, "slope_cm-1_per_GPa": 3.5, "kinetic_energy_and_motion": "O 42%, Zn 31%, Gd 26%"}, {"frequency_cm-1": 231, "symmetry": "Au", "allowed_in": "infrared", "gruneisen_parameter": 2.38, "slope_cm-1_per_GPa": 4.3, "kinetic_energy_and_motion": "O 96%; stretches Gd–O"}, {"frequency_cm-1": 234, "symmetry": "Eu", "allowed_in": "infrared", "gruneisen_parameter": 1.92, "slope_cm-1_per_GPa": 3.5, "kinetic_energy_and_motion": "O 57%, Zn 31%"}, {"frequency_cm-1": 236, "symmetry": "Bg", "allowed_in": "Raman", "gruneisen_parameter": 1.96, "slope_cm-1_per_GPa": 3.6, "kinetic_energy_and_motion": "O 71%, Zn 16%; turns ZnO₅ groups"}, {"frequency_cm-1": 238, "symmetry": "Ag", "allowed_in": "Raman", "gruneisen_parameter": 1.34, "slope_cm-1_per_GPa": 2.5, "kinetic_energy_and_motion": "Zn 49%, Gd 39%"}, {"frequency_cm-1": 257, "symmetry": "Au", "allowed_in": "infrared", "gruneisen_parameter": 1.36, "slope_cm-1_per_GPa": 2.8, "kinetic_energy_and_motion": "O 74%, Gd 18%"}, {"frequency_cm-1": 263, "symmetry": "Bu", "allowed_in": "neither Raman nor infrared", "gruneisen_parameter": 1.64, "slope_cm-1_per_GPa": 3.4, "kinetic_energy_and_motion": "O 96%; turns ZnO₅ groups"}, {"frequency_cm-1": 270, "symmetry": "Eu", "allowed_in": "infrared", "gruneisen_parameter": 1.13, "slope_cm-1_per_GPa": 2.4, "kinetic_energy_and_motion": "O 82%; bends ZnO₅ groups"}, {"frequency_cm-1": 279, "symmetry": "Eg", "allowed_in": "Raman", "gruneisen_parameter": 1.56, "slope_cm-1_per_GPa": 3.4, "kinetic_energy_and_motion": "O 91%; stretches Gd–O"}, {"frequency_cm-1": 282, "symmetry": "Ag", "allowed_in": "Raman", "gruneisen_parameter": 1.96, "slope_cm-1_per_GPa": 4.4, "kinetic_energy_and_motion": "O 93%; stretches Gd–O"}, {"frequency_cm-1": 287, "symmetry": "Bg", "allowed_in": "Raman", "gruneisen_parameter": 1.16, "slope_cm-1_per_GPa": 2.6, "kinetic_energy_and_motion": "O 82%; bends ZnO₅ groups"}, {"frequency_cm-1": 289, "symmetry": "Eg", "allowed_in": "Raman", "gruneisen_parameter": 2.09, "slope_cm-1_per_GPa": 4.8, "kinetic_energy_and_motion": "O 94%; stretches Gd–O"}, {"frequency_cm-1": 292, "symmetry": "Bu", "allowed_in": "neither Raman nor infrared", "gruneisen_parameter": 1.34, "slope_cm-1_per_GPa": 3.1, "kinetic_energy_and_motion": "O 92%; bends ZnO₅ groups"}, {"frequency_cm-1": 299, "symmetry": "Au", "allowed_in": "infrared", "gruneisen_parameter": 2.05, "slope_cm-1_per_GPa": 4.8, "kinetic_energy_and_motion": "O 91%; stretches Gd–O"}, {"frequency_cm-1": 306, "symmetry": "Ag", "allowed_in": "Raman", "gruneisen_parameter": 1.56, "slope_cm-1_per_GPa": 3.8, "kinetic_energy_and_motion": "O 97%; bends ZnO₅ groups"}, {"frequency_cm-1": 309, "symmetry": "Bu", "allowed_in": "neither Raman nor infrared", "gruneisen_parameter": 2.82, "slope_cm-1_per_GPa": 6.9, "kinetic_energy_and_motion": "O 94%; stretches Zn–O antisymmetrically"}, {"frequency_cm-1": 312, "symmetry": "Eu", "allowed_in": "infrared", "gruneisen_parameter": 2.03, "slope_cm-1_per_GPa": 5.0, "kinetic_energy_and_motion": "O 89%; stretches Gd–O"}, {"frequency_cm-1": 320, "symmetry": "Ag", "allowed_in": "Raman", "gruneisen_parameter": 1.68, "slope_cm-1_per_GPa": 4.2, "kinetic_energy_and_motion": "O 96%; stretches Gd–O"}, {"frequency_cm-1": 326, "symmetry": "Au", "allowed_in": "infrared", "gruneisen_parameter": 1.82, "slope_cm-1_per_GPa": 4.7, "kinetic_energy_and_motion": "O 99%; stretches Gd–O"}, {"frequency_cm-1": 334, "symmetry": "Bg", "allowed_in": "Raman", "gruneisen_parameter": 1.21, "slope_cm-1_per_GPa": 3.2, "kinetic_energy_and_motion": "O 95%; bends ZnO₅ groups"}, {"frequency_cm-1": 339, "symmetry": "Eg", "allowed_in": "Raman", "gruneisen_parameter": 2.27, "slope_cm-1_per_GPa": 6.1, "kinetic_energy_and_motion": "O 99%; stretches Gd–O"}, {"frequency_cm-1": 346, "symmetry": "Eg", "allowed_in": "Raman", "gruneisen_parameter": 1.53, "slope_cm-1_per_GPa": 4.2, "kinetic_energy_and_motion": "O 99%; stretches Gd–O"}, {"frequency_cm-1": 357, "symmetry": "Bu", "allowed_in": "neither Raman nor infrared", "gruneisen_parameter": 1.89, "slope_cm-1_per_GPa": 5.3, "kinetic_energy_and_motion": "O 99%; bends ZnO₅ groups"}, {"frequency_cm-1": 375, "symmetry": "Au", "allowed_in": "infrared", "gruneisen_parameter": 1.56, "slope_cm-1_per_GPa": 4.6, "kinetic_energy_and_motion": "O 99%; stretches Gd–O"}, {"frequency_cm-1": 383, "symmetry": "Eu", "allowed_in": "infrared", "gruneisen_parameter": 1.09, "slope_cm-1_per_GPa": 3.3, "kinetic_energy_and_motion": "O 91%"}, {"frequency_cm-1": 396, "symmetry": "Ag", "allowed_in": "Raman", "gruneisen_parameter": 0.83, "slope_cm-1_per_GPa": 2.6, "kinetic_energy_and_motion": "O 94%; bends ZnO₅ groups"}, {"frequency_cm-1": 413, "symmetry": "Bu", "allowed_in": "neither Raman nor infrared", "gruneisen_parameter": 1.93, "slope_cm-1_per_GPa": 6.3, "kinetic_energy_and_motion": "O 99%; stretches Zn–O antisymmetrically"}, {"frequency_cm-1": 416, "symmetry": "Eu", "allowed_in": "infrared", "gruneisen_parameter": 1.36, "slope_cm-1_per_GPa": 4.5, "kinetic_energy_and_motion": "O 98%; stretches Gd–O"}, {"frequency_cm-1": 421, "symmetry": "Au", "allowed_in": "infrared", "gruneisen_parameter": 1.92, "slope_cm-1_per_GPa": 6.4, "kinetic_energy_and_motion": "O 99%; stretches Zn–O antisymmetrically"}, {"frequency_cm-1": 440, "symmetry": "Bg", "allowed_in": "Raman", "gruneisen_parameter": 1.23, "slope_cm-1_per_GPa": 4.3, "kinetic_energy_and_motion": "O 99%; bends ZnO₅ groups"}, {"frequency_cm-1": 448, "symmetry": "Ag", "allowed_in": "Raman", "gruneisen_parameter": 0.97, "slope_cm-1_per_GPa": 3.4, "kinetic_energy_and_motion": "O 98%; bends ZnO₅ groups"}, {"frequency_cm-1": 449, "symmetry": "Eu", "allowed_in": "infrared", "gruneisen_parameter": 1.23, "slope_cm-1_per_GPa": 4.3, "kinetic_energy_and_motion": "O 96%; stretches Gd–O"}, {"frequency_cm-1": 454, "symmetry": "Eg", "allowed_in": "Raman", "gruneisen_parameter": 1.72, "slope_cm-1_per_GPa": 6.2, "kinetic_energy_and_motion": "O 99%; stretches Zn–O antisymmetrically"}, {"frequency_cm-1": 457, "symmetry": "Bg", "allowed_in": "Raman", "gruneisen_parameter": 1.06, "slope_cm-1_per_GPa": 3.8, "kinetic_energy_and_motion": "O 94%; stretches Zn–O antisymmetrically"}, {"frequency_cm-1": 481, "symmetry": "Bg", "allowed_in": "Raman", "gruneisen_parameter": 1.36, "slope_cm-1_per_GPa": 5.2, "kinetic_energy_and_motion": "O 98%; bends ZnO₅ groups"}, {"frequency_cm-1": 484, "symmetry": "Ag", "allowed_in": "Raman", "gruneisen_parameter": 1.08, "slope_cm-1_per_GPa": 4.1, "kinetic_energy_and_motion": "O 89%; stretches Zn–O antisymmetrically"}, {"frequency_cm-1": 499, "symmetry": "Eu", "allowed_in": "infrared", "gruneisen_parameter": 1.08, "slope_cm-1_per_GPa": 4.2, "kinetic_energy_and_motion": "O 95%; stretches Gd–O"}, {"frequency_cm-1": 524, "symmetry": "Bg", "allowed_in": "Raman", "gruneisen_parameter": 1.14, "slope_cm-1_per_GPa": 4.7, "kinetic_energy_and_motion": "O 93%; stretches Zn–O antisymmetrically"}, {"frequency_cm-1": 550, "symmetry": "Ag", "allowed_in": "Raman", "gruneisen_parameter": 1.47, "slope_cm-1_per_GPa": 6.4, "kinetic_energy_and_motion": "O 98%; stretches Zn–O"}, {"frequency_cm-1": 560, "symmetry": "Eu", "allowed_in": "infrared", "gruneisen_parameter": 1.16, "slope_cm-1_per_GPa": 5.2, "kinetic_energy_and_motion": "O 98%; stretches Gd–O"}, {"frequency_cm-1": 561, "symmetry": "Ag", "allowed_in": "Raman", "gruneisen_parameter": 1.18, "slope_cm-1_per_GPa": 5.2, "kinetic_energy_and_motion": "O 99%; stretches Zn–O symmetrically"}, {"frequency_cm-1": 579, "symmetry": "Bg", "allowed_in": "Raman", "gruneisen_parameter": 1.36, "slope_cm-1_per_GPa": 6.2, "kinetic_energy_and_motion": "O 98%; stretches Zn–O symmetrically"}, {"frequency_cm-1": 584, "symmetry": "Eu", "allowed_in": "infrared", "gruneisen_parameter": 1.34, "slope_cm-1_per_GPa": 6.2, "kinetic_energy_and_motion": "O 99%; stretches Zn–O symmetrically"}], "bulk_modulus_GPa": 127, "percent_change_of_axes_for_1_percent_of_volume": {"a": 0.36, "c": 0.28}}, "ground_state": {"method": "r²SCAN", "program": "dft", "energy_above_hull_meV_per_atom": 0, "magnetic_order": "antiferromagnetic", "kind_of_order_is_decided_in_this_method": false}, "notes_on_the_results": {"notes": ["A separate calculation of its harmonic spectrum, by frozen waves, found no imaginary mode at its own wavevectors.", "The remaining notes are on the crystal's structure and ground state.", "The magnetic order is undecided, since the lowest states are too close to rank with confidence."]}, "run_times": {"this_property": ["r²SCAN relaxation in a fixed cell, 7 runs (38 atoms, 81 k-points, spin-polarised): from 86 s (3 steps) to 7.3 min (5 steps) on 16 vCPUs, summing to 27 min.", "r²SCAN finite-difference Γ-point phonons with their ground state, 3 runs (38 atoms, 24 k-points, spin-polarised): 42 min to 2.1 h each on 16 vCPUs, summing to 3.7 h.", "Together these used 66 vCPU-hours."]}}